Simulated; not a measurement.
{"formula": "La8PSe4S3", "space_group": "R-3m", "property": "optical response and colour of a metal", "method": {"name": "r²SCAN+rVV10", "program": "dft", "known_error": "In our tests on 21 metals, its reflectance near 633 nm missed the measured one by 4 percentage points in the median, but by 19 to 28 in copper, TiN and AuAl₂, and in an earlier test by 38 in VN."}, "notes": ["The spectrum is that of independent particles, without local fields or spin–orbit coupling. The free electrons' damping isn't calculated, but taken as 0.1 eV. The transitions between bands are smeared by 0.1 eV, and their lifetimes, which would smooth peaks and dips, are left out.", "A reflectance is a flat surface's at normal incidence, and the colour is that of its mirror reflection in daylight. They and ε are means over polarisations. The film is free-standing and has that mean ε, and the sunlight is AM1.5G. The sphere is far smaller than the wavelength, and a value for a range is a mean over photon energy. The dip is the lowest clear local minimum from 390 to 750 nm, and its place is only rough.", "r²SCAN+rVV10 misplaces the f levels of La, so the transitions from or to them are unreliable.", "The lowest plasmon is taken as the first energy at which ε₁ rises through zero with an ε₂ under 2, or under 5 if that zero is sharp. The strongest peak of energy loss can lie far higher."], "structure": {"cell": {"a": 8.445, "c": 20.969}, "sites": [["La", "6c", 0, 0, 0.2561], ["La", "18h", 0.1657, 0.8343, 0.0772], ["P", "3a", 0, 0, 0], ["Se", "3b", 0, 0, 0.5], ["Se", "9d", 0.5, 0, 0.5], ["S", "9e", 0.5, 0, 0]], "relaxed_in": "r²SCAN+rVV10", "starting_structure": "a calculated one from the Alexandria database"}, "values": {"unscreened_plasma_energy_of_free_electrons_eV": 3.59, "least_unscreened_plasma_energy_over_polarisations_eV": 2.89, "polarisation_of_plasmon_and_onset": "across c", "lowest_plasmon_eV": 2.06, "interband_onset_eV": null, "width_of_clear_window_above_plasmon_eV": 0.0, "reflectance_percent": {"450 nm": 17, "550 nm": 11, "633 nm": 36, "650 nm": 44}, "permittivity_at_633_nm": {"ε1": -1.1, "ε2": 1.9}, "dip_in_reflectance": {"wavelength_nm": 550, "reflectance_percent": 11}, "interband_ε2": {"0.5 eV": 45, "0.75 eV": 30, "1 eV": 9.8, "1.25 eV": 4.4, "1.5 eV": 2.5, "2 eV": 1.7, "3 eV": 3.3, "5 eV": 6.2}, "plasmonic_quality_−ε1/ε2_at_633_nm": 0.57, "colour_CIELAB": {"L*": 46, "a*": 25, "b*": -4, "C*": 26}, "sunlight_absorbed_by_an_opaque_piece_percent": 46, "daylight_through_a_10_nm_film_percent": 79, "width_of_hyperbolic_range_eV": 0.0, "absorption_of_a_small_sphere_in_water_um2_per_um3": {"400 to 700 nm": 26, "700 to 1350 nm": 21}, "mean_interband_ε2_from_800_to_2500_nm": 17}, "ground_state": {"method": "r²SCAN+rVV10", "program": "dft", "energy_above_hull_meV_per_atom": 0, "magnetic_order": "none"}, "notes_on_the_results": {"notes": ["The free electrons' plasma energy is 3.59 eV (3.9 across c and 2.9 along c). The plasmon is given for light polarised across c, where the crystal conducts best. With the transitions between bands, the lowest plasmon lies at 2.06 eV, where that polarisation's ε₁ rises through zero and ε₂, with the free electrons' part, is 1.7. By axis, the lowest plasmons are: 2.06 eV across c and 2.07 eV (a zero at 0.40 eV is too damped) along c.", "Up to 8 eV, the mean ε₂ of the transitions between bands has local peaks of 3.4 at 2.9 eV and 8.5 at 5.5 eV. For light polarised across c, the ε₂ of the transitions between bands is already over 1 at 0.3 eV, the lowest energy that is looked at, so no onset is given. It is over 1 at the plasmon, so no clear window, in which it would stay under 1, opens there.", "Between 0.5 and 5 eV, a small sphere of it in water absorbs with its most prominent peak at 1.75 eV, where its cross-section for each volume is 81 μm² per μm³ and ε is −3.2 + 2.0i for the polarisation that absorbs most. The sphere's plasmon needs ε₁ near −3.5 and a small ε₂.", "From 0.41 eV to 0.62 eV, ε₁ is negative for one polarisation and positive for another, and that is the widest of several such stretches. But to count as hyperbolic it has to be larger in size than ε₂ in both, and no such range is 0.05 eV wide. Within that stretch it comes nearest at 0.48 eV, where ε is −111 + 59i across c and 30 + 48i along c."]}, "run_times": {"this_property": ["r²SCAN+rVV10 single point with independent-particle optics (16 atoms, 5×5×5 k-mesh, 302 bands, k·p interpolation between the k-points): 67 s on 16 vCPUs (AMD EPYC)."]}}